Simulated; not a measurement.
{"pair": "Y–Xe", "atomic_numbers": [39, 54], "series": ["Short-range repulsion between Y and another atom", "Short-range repulsion between Xe and another atom"], "about": "The energy of two neutral atoms as they're pushed together, over that of the separate atoms in the same method. It sets how an ion scatters and slows in plasma etching, sputtering and implantation. Each value is that of the lowest electronic state found with the nuclei at rest. A real collision can be too fast to stay in that state, and can eject electrons, and in a solid the neighbours change the last few eV.", "method": "All-electron calculations in PySCF, spin-unrestricted, with scalar relativity (spin-free X2C), Gaussian nuclei, density fitting and no spin–orbit coupling. The basis is Dyall's uncontracted all-electron triple-zeta one, to which we added even-tempered diffuse functions, and d and f functions in its gaps. It has no counterpoise correction. Of the functionals, r²SCAN is the main one, and only ωB97M-V has a term for dispersion.", "search": "At each distance r²SCAN searched the spins and the numbers of filled σ, π, δ and φ orbitals, in the like double-zeta basis, with real orbitals and the symmetry C2v. It moved one electron at a time, tried the neighbouring distances' configurations and orbitals, and tried opposite spins on the two atoms. The other methods ranked up to twelve of its configurations within 2 eV of its lowest, in that basis. Its own lowest few and each of theirs were then run in the triple-zeta basis, where each method gives its lowest. They all start from r²SCAN's orbitals, so they can miss a state that it puts higher or lacks, as where Hartree–Fock would part the two spins further, or slide into another of the same symmetry. No solution's stability was tested, so one may be a saddle point, and too high. For each free atom, up to eight within 2 eV were run in every method. A d-block atom was also run from every high-spin filling of its s and d orbitals, and of their hybrids. Under about 100 eV, Hartree–Fock then made a like search of its own for the pair, and gives the lower of its two results. MP2 and CCSD(T) weren't run on that search's states.", "correlated_methods": "CCSD(T) is unrestricted MP2 in the triple-zeta basis, plus the difference between CCSD(T) and MP2 in the double-zeta one, without its highest empty orbitals. For the pair it's the lowest over the configurations that are lowest in r²SCAN, ωB97M-V or MP2. A run with an amplitude over 0.6 has broken down, and isn't counted, for the pair or for an atom. CCSD(T) also needs the same Hartree–Fock determinant in both bases. So under 100 eV it isn't given where a jump in the difference between their MP2 correlation energies suggests otherwise, as at about 0.2% of points. MP2 and CCSD(T) correlate the outer 29 of the 93 electrons, and are given only at distances where a gap still lies between those and the rest. In MP2 tests of four heavy pairs that freeze shallow shells, that raised the repulsion by up to 4% at 20 to 110 eV, and by up to 16% at a few eV.", "formulas": "ZBL, Kr–C and Molière aren't calculations of this pair. They're the general screened Coulomb formulas that simulators of sputtering and implantation use, with the last two on Firsov's screening length, as in SDTrimSP's manual (Mutzke et al., report IPP 2019-02).", "numerical_checks": "A sample of 89 pairs was searched again, about twice as widely. Atoms with open d shells are the hardest to search, and there is one such atom in 39 of those pairs, and two in 14. Of the sample's 1845 distances, the second search was over 0.05 eV lower at 5 (at worst by 0.08 eV, for Mg–La at 2.2 Å, or 4% of its energy of 2.11 eV), and the first at 4 (at worst by 0.12 eV, for Br–Zr at 2 Å, or 7.1% of its energy of -1.67 eV). At 24 test geometries of 12 pairs, a much finer grid, exact integrals on the same density, and dropping fewer nearly dependent functions each moved r²SCAN's repulsion by at most 0.004 eV, and at most 0.7%.", "lab_check": "This sort of pair hasn't been checked against measurements, which we have only for pairs of noble gases. Pairs of noble gases missed our check against 26 curves of 14 pairs, which were fitted to the scattering of fast beams between 1954 and 1974, and mostly come from one review (Leonas, Sov. Phys. Usp. 15, 266 (1973)). At the middles of those curves, from 0.4 to 78 eV, r²SCAN's closest approach is off by a mean 5.4% (the mark was 5%, the signed mean is +3.7% and the worst 13%), CCSD(T)'s by 5.4% and the ZBL formula's by 9.7%. In its changes between pairs, of a mean 0.61 Å, r²SCAN is off by 21% (the mark was a third), with the right sign in 219 of the 222 over 0.1 Å.", "doubts": ["Some of these results are doubtful; see the notes after them."], "free_atoms_in_r²SCAN": {"Y": {"spin": 1, "highest_filled_level_eV": -3.2}, "Xe": {"spin": 0, "highest_filled_level_eV": -8.59}}, "energies_eV": [{"distance_Å": 0.35, "r²SCAN": 8241.7, "LDA": 8217.8, "PBE0": 8237.4, "ωB97M-V": 8243.2, "Hartree–Fock": 8261.6, "ZBL": 8340.8, "Kr–C": 7809.9, "Molière": 8749.7}, {"distance_Å": 0.4, "r²SCAN": 5651.3, "LDA": 5631.0, "PBE0": 5647.8, "ωB97M-V": 5652.3, "Hartree–Fock": 5668.8, "MP2": 5661.2, "CCSD(T)": 5662.8, "ZBL": 5767.2, "Kr–C": 5371.6, "Molière": 6291.0}, {"distance_Å": 0.45, "r²SCAN": 4045.8, "LDA": 4028.5, "PBE0": 4043.4, "ωB97M-V": 4047.1, "Hartree–Fock": 4063.3, "MP2": 4055.8, "CCSD(T)": 4057.1, "ZBL": 4099.7, "Kr–C": 3792.5, "Molière": 4621.8}, {"distance_Å": 0.5, "r²SCAN": 3008.6, "LDA": 2994.2, "PBE0": 3007.3, "ωB97M-V": 3010.7, "Hartree–Fock": 3025.2, "MP2": 3018.8, "CCSD(T)": 3019.8, "ZBL": 2980.6, "Kr–C": 2736.3, "Molière": 3449.7}, {"distance_Å": 0.6, "r²SCAN": 1749.7, "LDA": 1738.1, "PBE0": 1748.5, "ωB97M-V": 1751.4, "Hartree–Fock": 1765.6, "MP2": 1756.4, "CCSD(T)": 1758.0, "ZBL": 1660.3, "Kr–C": 1500.5, "Molière": 1987.5}, {"distance_Å": 0.7, "r²SCAN": 1034.2, "LDA": 1024.9, "PBE0": 1033.2, "ωB97M-V": 1035.7, "Hartree–Fock": 1047.0, "MP2": 1038.6, "CCSD(T)": 1040.4, "ZBL": 974.8, "Kr–C": 867.6, "Molière": 1181.2}, {"distance_Å": 0.8, "r²SCAN": 628.8, "LDA": 621.8, "PBE0": 628.2, "ωB97M-V": 630.3, "Hartree–Fock": 638.9, "MP2": 631.9, "CCSD(T)": 633.5, "ZBL": 595.1, "Kr–C": 521.4, "Molière": 717.3}, {"distance_Å": 0.9, "r²SCAN": 404.8, "LDA": 399.2, "PBE0": 404.4, "ωB97M-V": 406.1, "Hartree–Fock": 413.2, "MP2": 407.0, "CCSD(T)": 408.5, "ZBL": 374.7, "Kr–C": 322.3, "Molière": 442.7}, {"distance_Å": 1.0, "r²SCAN": 273.3, "LDA": 268.5, "PBE0": 272.9, "ωB97M-V": 274.4, "Hartree–Fock": 280.7, "MP2": 274.9, "CCSD(T)": 276.3, "ZBL": 242.0, "Kr–C": 203.5, "Molière": 276.6}, {"distance_Å": 1.1, "r²SCAN": 189.8, "LDA": 185.5, "PBE0": 189.4, "ωB97M-V": 190.8, "Hartree–Fock": 196.7, "MP2": 190.9, "CCSD(T)": 192.3, "ZBL": 159.9, "Kr–C": 130.5, "Molière": 174.6}, {"distance_Å": 1.2, "r²SCAN": 133.9, "LDA": 129.9, "PBE0": 133.5, "ωB97M-V": 134.7, "Hartree–Fock": 139.9, "MP2": 134.6, "CCSD(T)": 135.9, "ZBL": 107.7, "Kr–C": 84.72, "Molière": 111.2}, {"distance_Å": 1.3, "r²SCAN": 95.14, "LDA": 91.89, "PBE0": 94.95, "ωB97M-V": 96.13, "Hartree–Fock": 100.1, "MP2": 95.64, "CCSD(T)": 96.83, "ZBL": 73.9, "Kr–C": 55.52, "Molière": 71.25}, {"distance_Å": 1.4, "r²SCAN": 68.0, "LDA": 65.34, "PBE0": 67.84, "ωB97M-V": 69.0, "Hartree–Fock": 72.84, "MP2": 68.53, "CCSD(T)": 69.55, "ZBL": 51.55, "Kr–C": 36.66, "Molière": 45.94}, {"distance_Å": 1.5, "r²SCAN": 48.82, "LDA": 46.63, "PBE0": 48.73, "ωB97M-V": 49.82, "Hartree–Fock": 53.07, "MP2": 49.33, "CCSD(T)": 50.18, "ZBL": 36.5, "Kr–C": 24.35, "Molière": 29.77}, {"distance_Å": 1.6, "r²SCAN": 35.06, "LDA": 32.85, "PBE0": 34.82, "ωB97M-V": 35.57, "Hartree–Fock": 38.8, "MP2": 35.12, "CCSD(T)": 35.88, "ZBL": 26.2, "Kr–C": 16.26, "Molière": 19.38}, {"distance_Å": 1.8, "r²SCAN": 18.0, "LDA": 16.33, "PBE0": 17.83, "ωB97M-V": 18.37, "Hartree–Fock": 20.81, "MP2": 18.0, "CCSD(T)": 18.58, "ZBL": 13.99, "Kr–C": 7.344, "Molière": 8.307}, {"distance_Å": 2.0, "r²SCAN": 9.289, "LDA": 8.032, "PBE0": 9.192, "ωB97M-V": 9.571, "Hartree–Fock": 11.26, "MP2": 9.514, "CCSD(T)": 9.708, "ZBL": 7.769, "Kr–C": 3.36, "Molière": 3.605}, {"distance_Å": 2.2, "r²SCAN": 4.77, "LDA": 3.769, "PBE0": 4.668, "ωB97M-V": 4.922, "Hartree–Fock": 6.167, "MP2": 4.93, "CCSD(T)": 5.078, "ZBL": 4.447, "Kr–C": 1.553, "Molière": 1.58}, {"distance_Å": 2.4, "r²SCAN": 2.402, "LDA": 1.659, "PBE0": 2.349, "ωB97M-V": 2.516, "Hartree–Fock": 3.459, "MP2": 2.532, "CCSD(T)": 2.607, "ZBL": 2.605, "Kr–C": 0.724, "Molière": 0.698}, {"distance_Å": 2.6, "r²SCAN": 1.203, "LDA": 0.659, "PBE0": 1.19, "ωB97M-V": 1.294, "Hartree–Fock": 1.998, "MP2": 1.32, "CCSD(T)": 1.342, "ZBL": 1.553, "Kr–C": 0.34, "Molière": 0.311}, {"distance_Å": 2.8, "r²SCAN": 0.605, "LDA": 0.208, "PBE0": 0.62, "ωB97M-V": 0.683, "Hartree–Fock": 1.217, "MP2": 0.711, "CCSD(T)": 0.707, "ZBL": 0.938, "Kr–C": 0.161, "Molière": 0.139}, {"distance_Å": 3.0, "r²SCAN": 0.31, "LDA": 0.013, "PBE0": 0.338, "ωB97M-V": 0.376, "Hartree–Fock": 0.794, "MP2": 0.402, "CCSD(T)": 0.391, "ZBL": 0.572, "Kr–C": 0.076, "Molière": 0.063}, {"distance_Å": 3.25, "r²SCAN": 0.138, "LDA": -0.078, "PBE0": 0.169, "ωB97M-V": 0.187, "Hartree–Fock": 0.507, "MP2": 0.211, "CCSD(T)": 0.203, "ZBL": 0.312, "Kr–C": 0.03, "Molière": 0.023}, {"distance_Å": 3.5, "r²SCAN": 0.06, "LDA": -0.105, "PBE0": 0.086, "ωB97M-V": 0.089, "Hartree–Fock": 0.342, "MP2": 0.112, "CCSD(T)": 0.11, "ZBL": 0.171, "Kr–C": 0.012, "Molière": 0.009}, {"distance_Å": 3.75, "r²SCAN": 0.021, "LDA": -0.108, "PBE0": 0.039, "ωB97M-V": 0.032, "Hartree–Fock": 0.235, "MP2": 0.053, "CCSD(T)": 0.054, "ZBL": 0.095, "Kr–C": 0.005, "Molière": 0.003}], "closest_approach": {"about": "The turning point of a head-on collision with that energy in the centre-of-mass frame, by interpolating each method's energies.", "values": [{"energy_eV": 1, "distance_Å": {"r²SCAN": 2.653, "LDA": 2.513, "PBE0": 2.652, "ωB97M-V": 2.679, "Hartree–Fock": 2.888, "MP2": 2.688, "CCSD(T)": 2.69, "ZBL": 2.774, "Kr–C": 2.315, "Molière": 2.312}, "formulas'_errors_in_%_of_r²SCAN's_distance": {"ZBL": 4.6, "Kr–C": -12.7, "Molière": -12.9}, "of_the_methods_but_Hartree–Fock": {"spread_in_%_of_r²SCAN's_distance": 6.7, "against_ZBL": "all stop the atoms closer together"}}, {"energy_eV": 3, "distance_Å": {"r²SCAN": 2.335, "LDA": 2.258, "PBE0": 2.329, "ωB97M-V": 2.347, "Hartree–Fock": 2.451, "MP2": 2.349, "CCSD(T)": 2.358, "ZBL": 2.346, "Kr–C": 2.029, "Molière": 2.044}, "formulas'_errors_in_%_of_r²SCAN's_distance": {"ZBL": 0.5, "Kr–C": -13.1, "Molière": -12.5}, "of_the_methods_but_Hartree–Fock": {"spread_in_%_of_r²SCAN's_distance": 4.3, "against_ZBL": "they disagree on the sign"}}, {"energy_eV": 10, "distance_Å": {"r²SCAN": 1.978, "LDA": 1.939, "PBE0": 1.975, "ωB97M-V": 1.987, "Hartree–Fock": 2.039, "MP2": 1.985, "CCSD(T)": 1.991, "ZBL": 1.913, "Kr–C": 1.722, "Molière": 1.756}, "formulas'_errors_in_%_of_r²SCAN's_distance": {"ZBL": -3.3, "Kr–C": -12.9, "Molière": -11.2}, "of_the_methods_but_Hartree–Fock": {"spread_in_%_of_r²SCAN's_distance": 2.6, "against_ZBL": "all stop the atoms farther apart"}}, {"energy_eV": 30, "distance_Å": {"r²SCAN": 1.647, "LDA": 1.626, "PBE0": 1.644, "ωB97M-V": 1.651, "Hartree–Fock": 1.682, "MP2": 1.646, "CCSD(T)": 1.654, "ZBL": 1.559, "Kr–C": 1.449, "Molière": 1.498}, "formulas'_errors_in_%_of_r²SCAN's_distance": {"ZBL": -5.3, "Kr–C": -12.0, "Molière": -9.0}, "of_the_methods_but_Hartree–Fock": {"spread_in_%_of_r²SCAN's_distance": 1.7, "against_ZBL": "all stop the atoms farther apart"}}, {"energy_eV": 100, "distance_Å": {"r²SCAN": 1.285, "LDA": 1.275, "PBE0": 1.285, "ωB97M-V": 1.288, "Hartree–Fock": 1.3, "MP2": 1.287, "CCSD(T)": 1.29, "ZBL": 1.219, "Kr–C": 1.161, "Molière": 1.224}, "formulas'_errors_in_%_of_r²SCAN's_distance": {"ZBL": -5.1, "Kr–C": -9.6, "Molière": -4.8}, "of_the_methods_but_Hartree–Fock": {"spread_in_%_of_r²SCAN's_distance": 1.2, "against_ZBL": "all stop the atoms farther apart"}}, {"energy_eV": 300, "distance_Å": {"r²SCAN": 0.975, "LDA": 0.971, "PBE0": 0.975, "ωB97M-V": 0.977, "Hartree–Fock": 0.982, "MP2": 0.977, "CCSD(T)": 0.978, "ZBL": 0.95, "Kr–C": 0.915, "Molière": 0.983}, "formulas'_errors_in_%_of_r²SCAN's_distance": {"ZBL": -2.6, "Kr–C": -6.2, "Molière": 0.7}, "of_the_methods_but_Hartree–Fock": {"spread_in_%_of_r²SCAN's_distance": 0.7, "against_ZBL": "all stop the atoms farther apart"}}, {"energy_eV": 1000, "distance_Å": {"r²SCAN": 0.707, "LDA": 0.705, "PBE0": 0.706, "ωB97M-V": 0.707, "Hartree–Fock": 0.709, "MP2": 0.707, "CCSD(T)": 0.708, "ZBL": 0.695, "Kr–C": 0.673, "Molière": 0.733}, "formulas'_errors_in_%_of_r²SCAN's_distance": {"ZBL": -1.6, "Kr–C": -4.7, "Molière": 3.7}, "of_the_methods_but_Hartree–Fock": {"spread_in_%_of_r²SCAN's_distance": 0.4, "against_ZBL": "all stop the atoms farther apart"}}, {"energy_eV": 3000, "distance_Å": {"r²SCAN": 0.5, "LDA": 0.4997, "PBE0": 0.5, "ωB97M-V": 0.501, "Hartree–Fock": 0.501, "MP2": 0.501, "CCSD(T)": 0.501, "ZBL": 0.499, "Kr–C": 0.4856, "Molière": 0.525}, "formulas'_errors_in_%_of_r²SCAN's_distance": {"ZBL": -0.3, "Kr–C": -3.0, "Molière": 4.8}, "of_the_methods_but_Hartree–Fock": {"spread_in_%_of_r²SCAN's_distance": 0.3, "against_ZBL": "all stop the atoms farther apart"}}]}, "momentum_transfer_cross_section": {"about": "The classical scattering integral of 1 − cos θ over the impact area, at that energy in the centre-of-mass frame, by our own quadrature. A calculated curve counts only where it's positive, so the pair's attraction is left out. The nuclear stopping is the energy that the moving atom loses to one at rest, integrated over the impact area, and so is that area times half its loss in a head-on collision. It's for the elements' mean masses, and leaves out electronic stopping.", "values": [{"energy_eV": 100, "area_Å²": {"r²SCAN": 6.08, "LDA": 5.99, "PBE0": 6.08, "ωB97M-V": 6.12, "Hartree–Fock": 6.26, "MP2": 6.1, "CCSD(T)": 6.14, "ZBL": 5.41, "Kr–C": 4.85, "Molière": 5.31}, "formulas'_errors_in_%_of_r²SCAN's_area": {"ZBL": -11.2, "Kr–C": -20.3, "Molière": -12.7}, "nuclear_stopping": {"Y on Xe": {"energy_in_the_laboratory_eV": 168, "eV_Å²": {"r²SCAN": 491.0, "ZBL": 436.0}}, "Xe on Y": {"energy_in_the_laboratory_eV": 248, "eV_Å²": {"r²SCAN": 725.0, "ZBL": 645.0}}}}, {"energy_eV": 300, "area_Å²": {"r²SCAN": 3.64, "LDA": 3.6, "PBE0": 3.63, "ωB97M-V": 3.65, "Hartree–Fock": 3.7, "MP2": 3.65, "CCSD(T)": 3.66, "ZBL": 3.35, "Kr–C": 3.1, "Molière": 3.52}, "formulas'_errors_in_%_of_r²SCAN's_area": {"ZBL": -7.9, "Kr–C": -14.9, "Molière": -3.3}, "nuclear_stopping": {"Y on Xe": {"energy_in_the_laboratory_eV": 503, "eV_Å²": {"r²SCAN": 881.0, "ZBL": 812.0}}, "Xe on Y": {"energy_in_the_laboratory_eV": 743, "eV_Å²": {"r²SCAN": 1300.0, "ZBL": 1200.0}}}}, {"energy_eV": 1000, "area_Å²": {"r²SCAN": 1.92, "LDA": 1.91, "PBE0": 1.92, "ωB97M-V": 1.92, "Hartree–Fock": 1.93, "MP2": 1.92, "CCSD(T)": 1.93, "ZBL": 1.85, "Kr–C": 1.74, "Molière": 2.05}, "formulas'_errors_in_%_of_r²SCAN's_area": {"ZBL": -3.3, "Kr–C": -9.3, "Molière": 6.7}, "nuclear_stopping": {"Y on Xe": {"energy_in_the_laboratory_eV": 1677, "eV_Å²": {"r²SCAN": 1550.0, "ZBL": 1500.0}}, "Xe on Y": {"energy_in_the_laboratory_eV": 2477, "eV_Å²": {"r²SCAN": 2290.0, "ZBL": 2210.0}}}}, {"energy_eV": 3000, "area_Å²": {"r²SCAN": 1.02, "LDA": 1.02, "PBE0": 1.02, "ωB97M-V": 1.02, "Hartree–Fock": 1.02, "MP2": 1.02, "CCSD(T)": 1.02, "ZBL": 0.995, "Kr–C": 0.94, "Molière": 1.11}, "formulas'_errors_in_%_of_r²SCAN's_area": {"ZBL": -2.3, "Kr–C": -7.8, "Molière": 9.1}, "nuclear_stopping": {"Y on Xe": {"energy_in_the_laboratory_eV": 5031, "eV_Å²": {"r²SCAN": 2470.0, "ZBL": 2410.0}}, "Xe on Y": {"energy_in_the_laboratory_eV": 7430, "eV_Å²": {"r²SCAN": 3650.0, "ZBL": 3560.0}}}}]}, "electronic_states": {"about": "In r²SCAN. The screening is the energy as a share of the bare nuclei's repulsion. The spin is the excess of electrons with one spin over those with the other, or 2S. Where S² is well over S(S + 1), the determinant mixes several spin states, and its spin needn't be the true ground state's. Other methods' spins are given where their lowest configuration's differs. A dipole is positive if the second atom's end is. The next configuration's energy is over the lowest's, and is given only where one that was run lies within 1 eV. It has to differ in its numbers of σ, π, δ or φ electrons, or of doubly filled orbitals.", "values": [{"distance_Å": 0.35, "screening": 0.0951, "electrons": "35 σ, 38 π, 16 δ, 4 φ", "spin": 3, "S²": 3.76, "highest_filled_level_eV": -5.06, "dipole_D": -2.59, "starts_tried": 11}, {"distance_Å": 0.4, "screening": 0.0745, "electrons": "36 σ, 37 π, 16 δ, 4 φ", "spin": 1, "S²": 0.76, "highest_filled_level_eV": -3.73, "dipole_D": -0.6, "next_configuration_eV": 0.94, "starts_tried": 16}, {"distance_Å": 0.45, "screening": 0.06, "electrons": "36 σ, 37 π, 16 δ, 4 φ", "spin": 1, "S²": 0.76, "highest_filled_level_eV": -3.59, "dipole_D": -1.91, "starts_tried": 17}, {"distance_Å": 0.5, "screening": 0.0496, "electrons": "36 σ, 38 π, 16 δ, 3 φ", "spin": 3, "S²": 3.89, "highest_filled_level_eV": -4.91, "dipole_D": -2.7, "spin_in_other_methods": {"Hartree–Fock": 5}, "next_configuration_eV": 0.68, "starts_tried": 27}, {"distance_Å": 0.6, "screening": 0.0346, "electrons": "36 σ, 40 π, 17 δ", "spin": 1, "S²": 0.77, "highest_filled_level_eV": -3.05, "dipole_D": -2.9, "starts_tried": 17}, {"distance_Å": 0.7, "screening": 0.0239, "electrons": "37 σ, 40 π, 16 δ", "spin": 1, "S²": 0.76, "highest_filled_level_eV": -2.99, "dipole_D": 0.84, "starts_tried": 10}, {"distance_Å": 0.8, "screening": 0.0166, "electrons": "37 σ, 40 π, 16 δ", "spin": 1, "S²": 0.75, "highest_filled_level_eV": -2.94, "dipole_D": 0.84, "starts_tried": 8}, {"distance_Å": 0.9, "screening": 0.012, "electrons": "37 σ, 40 π, 16 δ", "spin": 1, "S²": 0.75, "highest_filled_level_eV": -2.91, "dipole_D": 1.52, "starts_tried": 6}, {"distance_Å": 1.0, "screening": 0.00901, "electrons": "37 σ, 40 π, 16 δ", "spin": 1, "S²": 0.75, "highest_filled_level_eV": -2.94, "dipole_D": 2.08, "next_configuration_eV": 0.91, "starts_tried": 12}, {"distance_Å": 1.1, "screening": 0.00688, "electrons": "37 σ, 40 π, 16 δ", "spin": 1, "S²": 0.75, "highest_filled_level_eV": -3.1, "dipole_D": 1.92, "next_configuration_eV": 0.73, "starts_tried": 15}, {"distance_Å": 1.2, "screening": 0.0053, "electrons": "37 σ, 40 π, 16 δ", "spin": 1, "S²": 0.75, "highest_filled_level_eV": -2.97, "dipole_D": 1.1, "spin_in_other_methods": {"Hartree–Fock": 5}, "next_configuration_eV": 0.2, "starts_tried": 22}, {"distance_Å": 1.3, "screening": 0.00408, "electrons": "38 σ, 40 π, 15 δ", "spin": 1, "S²": 0.84, "highest_filled_level_eV": -3.28, "dipole_D": 0.96, "spin_in_other_methods": {"Hartree–Fock": 5}, "next_configuration_eV": 0.24, "starts_tried": 22}, {"distance_Å": 1.4, "screening": 0.00314, "electrons": "39 σ, 40 π, 14 δ", "spin": 3, "S²": 3.76, "highest_filled_level_eV": -3.51, "dipole_D": 0.19, "next_configuration_eV": 0.61, "starts_tried": 17}, {"distance_Å": 1.5, "screening": 0.00241, "electrons": "39 σ, 40 π, 14 δ", "spin": 3, "S²": 3.76, "highest_filled_level_eV": -3.25, "dipole_D": -0.85, "spin_in_other_methods": {"ωB97M-V": 1, "MP2": 1, "CCSD(T)": 1}, "next_configuration_eV": 0.39, "starts_tried": 21}, {"distance_Å": 1.6, "screening": 0.00185, "electrons": "40 σ, 40 π, 13 δ", "spin": 1, "S²": 0.76, "highest_filled_level_eV": -3.1, "dipole_D": -0.89, "next_configuration_eV": 0.13, "starts_tried": 20}, {"distance_Å": 1.8, "screening": 0.00107, "electrons": "40 σ, 40 π, 13 δ", "spin": 1, "S²": 0.76, "highest_filled_level_eV": -2.59, "dipole_D": -0.38, "next_configuration_eV": 0.44, "starts_tried": 14}, {"distance_Å": 2.0, "screening": 0.000613, "electrons": "40 σ, 40 π, 13 δ", "spin": 1, "S²": 0.77, "highest_filled_level_eV": -2.5, "dipole_D": 0.61, "next_configuration_eV": 0.1, "starts_tried": 21}, {"distance_Å": 2.2, "screening": 0.000346, "electrons": "40 σ, 41 π, 12 δ", "spin": 1, "S²": 1.22, "highest_filled_level_eV": -2.54, "dipole_D": 2.0, "next_configuration_eV": 0.05, "starts_tried": 22}, {"distance_Å": 2.4, "screening": 0.00019, "electrons": "40 σ, 41 π, 12 δ", "spin": 1, "S²": 1.24, "highest_filled_level_eV": -2.62, "dipole_D": 2.5, "next_configuration_eV": 0.14, "starts_tried": 20}, {"distance_Å": 2.6, "screening": 0.000103, "electrons": "40 σ, 41 π, 12 δ", "spin": 1, "S²": 1.26, "highest_filled_level_eV": -2.72, "dipole_D": 2.77, "next_configuration_eV": 0.19, "starts_tried": 20}, {"distance_Å": 2.8, "screening": 5.58e-05, "electrons": "40 σ, 41 π, 12 δ", "spin": 1, "S²": 1.26, "highest_filled_level_eV": -2.82, "dipole_D": 2.84, "next_configuration_eV": 0.21, "starts_tried": 20}, {"distance_Å": 3.0, "screening": 3.07e-05, "electrons": "40 σ, 41 π, 12 δ", "spin": 1, "S²": 1.26, "highest_filled_level_eV": -2.89, "dipole_D": 2.69, "next_configuration_eV": 0.2, "starts_tried": 20}, {"distance_Å": 3.25, "screening": 1.48e-05, "electrons": "40 σ, 41 π, 12 δ", "spin": 1, "S²": 1.24, "highest_filled_level_eV": -2.98, "dipole_D": 2.31, "next_configuration_eV": 0.18, "starts_tried": 20}, {"distance_Å": 3.5, "screening": 6.91e-06, "electrons": "40 σ, 41 π, 12 δ", "spin": 1, "S²": 1.23, "highest_filled_level_eV": -3.04, "dipole_D": 1.82, "next_configuration_eV": 0.14, "starts_tried": 19}, {"distance_Å": 3.75, "screening": 2.65e-06, "electrons": "40 σ, 41 π, 12 δ", "spin": 1, "S²": 1.22, "highest_filled_level_eV": -3.09, "dipole_D": 1.35, "next_configuration_eV": 0.1, "starts_tried": 19}]}, "convergence_with_the_basis": [{"distance_Å": 0.5, "r²SCAN_eV": {"double_zeta": 3041.0, "triple_zeta": 3008.6, "quadruple_zeta": 2995.1}, "triple_over_quadruple_in_%": 0.5}, {"distance_Å": 1.0, "r²SCAN_eV": {"double_zeta": 275.8, "triple_zeta": 273.3, "quadruple_zeta": 271.8}, "triple_over_quadruple_in_%": 0.5}, {"distance_Å": 1.6, "r²SCAN_eV": {"double_zeta": 35.29, "triple_zeta": 35.06, "quadruple_zeta": 34.86}, "triple_over_quadruple_in_%": 0.6}, {"distance_Å": 2.4, "r²SCAN_eV": {"double_zeta": 2.412, "triple_zeta": 2.402, "quadruple_zeta": 2.384}, "triple_over_quadruple_in_%": 0.8}], "against_VASP": {"about": "How close VASP's PAW files can come. These are other runs than those above: r²SCAN without spin and with Fermi smearing of 0.3 eV, for the pair and its atoms, so that both codes treat spin and occupations alike. The values are free energies. VASP had its PBE-made files, a cubic box of 11 Å and the stated cutoff. Its error is against PySCF with all electrons, and includes those of its frozen cores, its overlapping spheres, its cutoff and its box, and that of PySCF's basis. The box's reached 3.5% in tests with Cs, at 3 eV. VASP's error is given as a percentage only where the all-electron repulsion is over 3 eV. A null is a run that didn't converge or finish, as VASP's may not where its spheres overlap far.", "values": [{"distance_Å": 1.0, "all_electrons_eV": 273.2, "VASP_eV": {"Y_sv and Xe at 400 eV": 179.7, "Y_sv_GW and Xe_sv_GW at 900 eV": 285.7}, "error_in_%": {"Y_sv and Xe at 400 eV": -34.2, "Y_sv_GW and Xe_sv_GW at 900 eV": 4.6}}, {"distance_Å": 1.1, "all_electrons_eV": 189.7, "VASP_eV": {"Y_sv and Xe at 400 eV": 171.2, "Y_sv_GW and Xe_sv_GW at 900 eV": 193.2}, "error_in_%": {"Y_sv and Xe at 400 eV": -9.8, "Y_sv_GW and Xe_sv_GW at 900 eV": 1.9}}, {"distance_Å": 1.2, "all_electrons_eV": 133.6, "VASP_eV": {"Y_sv and Xe at 400 eV": 132.1, "Y_sv_GW and Xe_sv_GW at 900 eV": 134.5}, "error_in_%": {"Y_sv and Xe at 400 eV": -1.1, "Y_sv_GW and Xe_sv_GW at 900 eV": 0.7}}, {"distance_Å": 1.3, "all_electrons_eV": 95.04, "VASP_eV": {"Y_sv and Xe at 400 eV": 98.66, "Y_sv_GW and Xe_sv_GW at 900 eV": 95.49}, "error_in_%": {"Y_sv and Xe at 400 eV": 3.8, "Y_sv_GW and Xe_sv_GW at 900 eV": 0.5}}, {"distance_Å": 1.4, "all_electrons_eV": 68.44, "VASP_eV": {"Y_sv and Xe at 400 eV": 72.47, "Y_sv_GW and Xe_sv_GW at 900 eV": 68.68}, "error_in_%": {"Y_sv and Xe at 400 eV": 5.9, "Y_sv_GW and Xe_sv_GW at 900 eV": 0.4}}, {"distance_Å": 1.5, "all_electrons_eV": 49.04, "VASP_eV": {"Y_sv and Xe at 400 eV": 52.35, "Y_sv_GW and Xe_sv_GW at 900 eV": 49.1}, "error_in_%": {"Y_sv and Xe at 400 eV": 6.7, "Y_sv_GW and Xe_sv_GW at 900 eV": 0.1}}, {"distance_Å": 1.6, "all_electrons_eV": 34.94, "VASP_eV": {"Y_sv and Xe at 400 eV": 37.53, "Y_sv_GW and Xe_sv_GW at 900 eV": 34.88}, "error_in_%": {"Y_sv and Xe at 400 eV": 7.4, "Y_sv_GW and Xe_sv_GW at 900 eV": -0.2}}, {"distance_Å": 1.8, "all_electrons_eV": 17.81, "VASP_eV": {"Y_sv and Xe at 400 eV": 19.09, "Y_sv_GW and Xe_sv_GW at 900 eV": 17.69}, "error_in_%": {"Y_sv and Xe at 400 eV": 7.2, "Y_sv_GW and Xe_sv_GW at 900 eV": -0.7}}, {"distance_Å": 2.0, "all_electrons_eV": 9.032, "VASP_eV": {"Y_sv and Xe at 400 eV": 9.568, "Y_sv_GW and Xe_sv_GW at 900 eV": 8.945}, "error_in_%": {"Y_sv and Xe at 400 eV": 5.9, "Y_sv_GW and Xe_sv_GW at 900 eV": -1.0}}, {"distance_Å": 2.2, "all_electrons_eV": 4.524, "VASP_eV": {"Y_sv and Xe at 400 eV": 4.739, "Y_sv_GW and Xe_sv_GW at 900 eV": 4.467}, "error_in_%": {"Y_sv and Xe at 400 eV": 4.8, "Y_sv_GW and Xe_sv_GW at 900 eV": -1.3}}, {"distance_Å": 2.4, "all_electrons_eV": 2.242, "VASP_eV": {"Y_sv and Xe at 400 eV": 2.328, "Y_sv_GW and Xe_sv_GW at 900 eV": 2.201}}]}, "notes_on_the_results": {"doubts": ["At 2 Å a coupled-cluster amplitude is over 0.25, so one determinant describes the pair poorly, and MP2 and CCSD(T) are less sure there."]}, "run_times": ["a free atom's levels in PySCF, in r²SCAN and then Hartree–Fock, to choose its frozen core, 2 runs (1 atoms): 4 s each on 16 vCPUs (AMD EPYC).", "all-electron runs of a free atom in PySCF: a search of its configurations in r²SCAN, and then LDA, PBE0, ωB97M-V, Hartree–Fock, MP2 and CCSD(T), 2 runs (1 atoms): 33 to 101 s each on 16 vCPUs (AMD EPYC).", "all-electron runs of the pair at each distance in PySCF: a search of its configurations in r²SCAN, and then LDA, PBE0, ωB97M-V, Hartree–Fock, MP2 and CCSD(T) (2 atoms): 8,260 s on 32 vCPUs (AMD EPYC).", "a search of the pair's configurations, in all-electron Hartree–Fock in PySCF (2 atoms): 5,063 s on 16 vCPUs (AMD EPYC).", "all-electron runs of a free atom in PySCF, from each high-spin filling of its s and d orbitals: r²SCAN, LDA, PBE0, ωB97M-V, Hartree–Fock, MP2 and CCSD(T) (1 atoms): 120 s on 16 vCPUs (AMD EPYC).", "all-electron r²SCAN single points without spin in PySCF, of the pair and its atoms (2 atoms): 160 s on 16 vCPUs (AMD EPYC)."]}